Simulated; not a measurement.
{"formula": "BaAu5Ga2", "space_group": "Pnma", "property": "electric field gradients and quadrupole couplings", "method": {"name": "r²SCAN", "program": "dft", "known_error": "These runs use's own PAW data, which differ from the ground state's."}, "notes": ["The gradients are for atoms at rest. Vzz is the tensor's principal value of largest size. A coupling is the size of eQVzz/h, for the isotope's tabulated quadrupole moment Q (Stone, IAEA, INDC(NDS)-0833, 2021). A site's number counts its element's sites in the structure's order.", "Spin–orbit coupling is left out, which can move the gradients at and beside Au. In our tests it moved some heavy elements' by next to nothing, and Bi's in Bi₂Se₃ by over half."], "caution": "Some of these results are doubtful; see the notes after them.", "values": {"sites": {"Ba": {"Vzz_1e21_V_per_m2": -3.36, "asymmetry": 0.92, "isotope": "137Ba", "quadrupole_coupling_size_MHz": 19.2, "highest_NQR_line_MHz": 10.8}, "Au1": {"Vzz_1e21_V_per_m2": -7.05, "asymmetry": 0.75, "Vzz_axis": "towards a neighbouring Ga", "isotope": "197Au", "quadrupole_coupling_size_MHz": 93.2, "highest_NQR_line_MHz": 50.8}, "Au2": {"Vzz_1e21_V_per_m2": 16.5, "asymmetry": 0.66, "Vzz_axis": "at 83° to its shortest bond (to Ga)", "isotope": "197Au", "quadrupole_coupling_size_MHz": 218, "highest_NQR_line_MHz": 117}, "Au3": {"Vzz_1e21_V_per_m2": 22.3, "asymmetry": 0.85, "Vzz_axis": "at 89° to its shortest bond (to Ga)", "isotope": "197Au", "quadrupole_coupling_size_MHz": 294, "highest_NQR_line_MHz": 164}, "Ga1": {"Vzz_1e21_V_per_m2": 4.13, "asymmetry": 0.66, "isotope": "69Ga", "quadrupole_coupling_size_MHz": 17.1, "highest_NQR_line_MHz": 9.12}, "Ga2": {"Vzz_1e21_V_per_m2": -4.04, "asymmetry": 0.7, "isotope": "69Ga", "quadrupole_coupling_size_MHz": 16.7, "highest_NQR_line_MHz": 9.02}}}, "structure": {"cell": {"a": 9.086, "b": 7.198, "c": 10.142}, "sites": [["Ba", "4c", 0.2466, 0.25, 0.1246], ["Au", "4c", 0.2008, 0.25, 0.7322], ["Au", "8d", 0.0586, 0.5433, 0.3649], ["Au", "8d", 0.1053, 0.5554, 0.8966], ["Ga", "4c", 0.1495, 0.25, 0.4776], ["Ga", "4c", 0.4504, 0.25, 0.6229]], "relaxed_in": "r²SCAN", "starting_structure": "a guess, made by putting other elements into another crystal's structure, and relaxing or resizing it with learned potentials"}, "ground_state": {"method": "r²SCAN", "program": "dft", "energy_above_hull_meV_per_atom": 0, "magnetic_order": "none"}, "notes_on_the_results": {"notes": ["At Au1, a coarser mesh of k-points changes the gradient by 6%.", "By Löwdin's projections in the DFT code, Au1's d orbitals hold 9.65 electrons, and dxy + dx²−y² − (dxz + dyz)/2 − dz² is +0.06, with z along the axis of Vzz; Au2's d orbitals hold 9.69 electrons, and dxy + dx²−y² − (dxz + dyz)/2 − dz² is −0.05, with z along the axis of Vzz; Au3's d orbitals hold 9.67 electrons, and dxy + dx²−y² − (dxz + dyz)/2 − dz² is −0.05, with z along the axis of Vzz. These counts move charge from anions to cations, so they compare only between sites with like neighbours, and to about 0.03 electron. A positive imbalance makes Vzz more positive, but uneven p orbitals, which aren't counted, often outweigh it.", "The gradient at Au1, Au2 and Au3 is less sure than the known error says. Those of linear gold(I) were 11 to 38% too small, and those of square-planar gold(III) up to 1.9 mm/s off, most of all where the measured one is near zero.", "At Ba, Ga1 and Ga2, a coarser mesh of k-points may change the gradient by up to a quarter, or by 0.04 × 10²¹ V/m² where it is small.", "Where the asymmetry is near 1, Vzz's sign and axis say little."]}, "run_times": {"this_property": ["r²SCAN single point with electric field gradients (32 atoms, 160 k-points): 1.9 min on 16 vCPUs (Intel Xeon).", "r²SCAN single point with electric field gradients on a coarser k-mesh as a check (32 atoms, 72 k-points): 40 s on 4 vCPUs (AMD EPYC).", "r²SCAN single point (32 atoms, 144 k-points): 1.8 min on 16 vCPUs (Intel Xeon).", "Together these used 63 vCPU-minutes."]}}